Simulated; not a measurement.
{"formula": "Ca2Ge(PO4)2·2H2O", "space_group": "P-1", "property": "relaxed structure and formation energy", "method": {"name": "r²SCAN", "program": "dft", "known_error": "On oxides and halides in our tests, it missed measured formation enthalpies by 0.07 eV per atom and volumes by 1% on average. Its competing phases and elements may have used any of our builds. Put on one zero, their energies agreed within 0.13 meV per atom in nine of ten, but about one magnetic run in fifty ended in another state."}, "notes": ["A learned potential took the relaxation's first steps, and DFT finished it. No distortion of lower symmetry was looked for, except any that an order of spins or orbitals brings, so the crystal may be unstable against one.", "The hull is built from a list of measured and predicted phases of these elements, in the same method. Most of those were relaxed by a learned potential and then loosely by DFT, which in a few left the potential's cell as it was.", "The formation energy leaves out zero-point energy, which matters with so much hydrogen.", "A label such as H1 counts that element's sites, in the structure's order.", "Our list of phases has no other structure of this formula, so none was compared.", "The gap in r²SCAN is typically 20 to 30% too narrow, by our tests."], "structure": {"cell": {"a": 5.585, "b": 5.939, "c": 6.584, "alpha": 91.21, "beta": 101.38, "gamma": 109.17}, "sites": [["Ca", "2i", 0.3404, 0.6098, 0.232], ["Ge", "1a", 0, 0, 0], ["H", "2i", 0.0755, 0.2911, 0.6409], ["H", "2i", 0.1913, 0.9203, 0.4518], ["P", "2i", 0.3513, 0.7418, 0.7679], ["O", "2i", 0.0719, 0.8332, 0.3197], ["O", "2i", 0.1181, 0.676, 0.8779], ["O", "2i", 0.3077, 0.5422, 0.5952], ["O", "2i", 0.3938, 0.9854, 0.6845], ["O", "2i", 0.4085, 0.2643, 0.0673]], "relaxed_in": "r²SCAN", "before_relaxation": {"source": "a calculated one from the Open Quantum Materials Database", "space_group": "P-1", "cell": {"a": 5.54, "b": 5.789, "c": 6.534, "alpha": 90.5, "beta": 101.79, "gamma": 108.75}, "sites": [["Ca", "2i", 0.3379, 0.6065, 0.2313], ["Ge", "1a", 0, 0, 0], ["H", "2i", 0.0804, 0.29, 0.6431], ["H", "2i", 0.1934, 0.9274, 0.4542], ["P", "2i", 0.3452, 0.7423, 0.7637], ["O", "2i", 0.0722, 0.837, 0.3177], ["O", "2i", 0.1085, 0.6713, 0.8726], ["O", "2i", 0.3063, 0.5368, 0.5923], ["O", "2i", 0.3821, 0.992, 0.6755], ["O", "2i", 0.412, 0.26, 0.0667]]}}, "values": {"formation_energy_eV_per_atom": -2.143, "energy_above_hull_meV_per_atom": 75, "cohesive_energy_eV_per_atom": 4.91, "band_gap_eV": 4.28, "gap_is_direct": false, "least_direct_gap_eV": 4.54, "density_g_per_cm3": 3.12, "volume_Å3_per_atom": 10.6, "magnetic_order": "none", "dimensions_of_bonding": 3, "is_polar": false, "nearest_neighbours_Å": {"H–O": 0.99, "P–O": 1.52, "Ge–O": 2.25, "Ca–O": 2.36}, "neighbours": {"Ca": "8 O at 2.36 to 2.62 Å", "Ge": "6 O (2 at 2.25, 2 at 2.36 and 2 at 2.40 Å) [GeO₆ octahedron, angles 82 to 98°]", "H1 and H2": "1 O at 0.99 to 1.00 Å, facing 1 O at 1.67 to 1.70 Å (O–H···O 163 to 169°)", "P": "4 O (1 at 1.52, 1 at 1.55 and 2 at 1.56 Å)", "O1": "2 H at 0.99 and 1.00 Å (107° apart), 1 Ge at 2.36 Å and 1 Ca at 2.44 Å", "O2 and O5": "1 P at 1.56 Å, 1 Ge at 2.25 to 2.40 Å and 2 Ca at 2.47 to 2.62 Å", "O3": "1 P at 1.55 Å and 2 Ca at 2.47 and 2.51 Å", "O4": "1 P at 1.52 Å and 1 Ca at 2.36 Å"}, "shortest_distances_of_other_pairs_Å": {"Ca–Ge": 3.63}, "lowest_mixture_of_other_formulas": [{"formula": "CaHPO4", "space_group": "P1", "share_of_atoms": 0.737, "formation_energy_eV_per_atom": -2.592, "structure_is_from": "the Materials Project"}, {"formula": "H2O", "space_group": "Cmc2_1", "share_of_atoms": 0.158, "formation_energy_eV_per_atom": -1.045, "structure_is_from": "the Materials Project"}, {"formula": "GeO2", "space_group": "P4_2/mnm", "share_of_atoms": 0.079, "formation_energy_eV_per_atom": -1.818, "structure_is_from": "the Materials Project"}, {"formula": "Ge", "share_of_atoms": 0.026}], "energy_above_that_mixture_meV_per_atom": 75}, "notes_on_the_results": {"notes": ["Through its 8 O, Ca shares edges with 3 Ca, 2 Ge and 2 P, and corners with 1 Ge and 3 P. Through its 6 O, Ge shares edges with 4 Ca, and corners with 2 Ca and 4 P. Through its 4 O, P shares edges with 2 Ca, and corners with 3 Ca and 2 Ge.", "The formation energy is relative to fcc Ca, diamond Ge, H₂ molecules, black P (measured enthalpies usually start from red P or else from white P, which lies higher) and O₂ molecules.", "No moments survive from a start with parallel spins.", "The band gap is indirect, from the zone-boundary point k = (0.5, 0, 0) to the zone-boundary point k = (0, 0, 0.5). The least direct gap lies at the zone-boundary point k = (0.5, 0, −0.5). Here k is in the reciprocal axes of the conventional cell."]}, "run_times": {"relaxation_and_ground_state": ["The learned potential PET-MAD, first guess at the structure, which DFT may not use (19 atoms): 14 s on 4 vCPUs (Intel Xeon).", "r²SCAN single point, 2 runs (19 atoms): 6 s (48 k-points, spin-polarised) and 13 s (210 k-points) on 16 vCPUs (Intel Xeon).", "r²SCAN relaxation (19 atoms, 48 k-points, 7 steps): 10 s on 16 vCPUs (Intel Xeon).", "r²SCAN single point with band energies, 2 runs (19 atoms, 48 k-points): 6 s (bands at 51 k-points) and 7 s (bands at 190 k-points) on 16 vCPUs (Intel Xeon).", "r²SCAN single point with band energies (19 atoms, 48 k-points, bands at 15 k-points): 15 s on 4 vCPUs (Intel Xeon).", "Together these used 13 vCPU-minutes."]}}